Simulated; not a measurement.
{"formula": "CrNi5", "space_group": "Cmmm", "property": "Bader charges", "method": {"name": "r²SCAN, with Bader's analysis of the density", "program": "our DFT code", "known_error": "In our tests on over 100 crystals, our DFT code's and VASP's mean charges of an element differed by 0.01 e in the median, and by about 0.3 e at most, in perchlorates, where our DFT code's match a calculation with all the electrons."}, "notes": ["Sites are numbered by element in the order of the structure's list, and are given only where an element's atoms differ by 0.05 e or more.", "A Bader charge is not an oxidation state: in a salt it's usually smaller, and in an alloy it also counts how the atoms share the space.", "Our own script averages the atoms' charges, and gives any maximum of the density on a bond between two like atoms of a non-metal or metalloid to those atoms.", "Electrons between the atoms, as in an electride, count as an atom's unless the density has a maximum there.", "The remaining notes are on the crystal's structure and ground state.", "r²SCAN puts the magnetic metals Cr, Fe and Co too low in energy beside many of their compounds, so one that has been made can seem unstable, most of all where that element is among its competing phases.", "r²SCAN can give a metal moments that are too large, or that the real one lacks, and can choose the wrong order."], "caution": "The crystal's structure or ground state is in some doubt; see the notes after the results.", "values": {"mean_charges_e": {"Cr": 0.86, "Ni": -0.17}, "charges_of_unlike_sites_e": {"Ni1": -0.24, "Ni2": -0.15, "Ni3": -0.16}, "mean_basin_volumes_Å3": {"Cr": 9.6, "Ni": 11.1}}, "structure": {"cell": {"a": 3.505, "b": 10.517, "c": 3.528}, "sites": [["Cr", "2a", 0, 0, 0], ["Ni", "2c", 0.5, 0, 0.5], ["Ni", "4i", 0, 0.3333, 0], ["Ni", "4j", 0, 0.1688, 0.5]], "relaxed_in": "r²SCAN", "starting_structure": "a calculated one from the Alexandria database"}, "ground_state": {"method": "r²SCAN", "program": "our DFT code", "energy_above_hull_meV_per_atom": 28, "magnetic_order": "ferromagnetic", "kind_of_order_is_decided_in_this_method": false}, "notes_on_the_results": {"notes": ["The remaining notes are on the crystal's structure and ground state.", "The magnetic order is undecided, since the lowest states are too close to rank with confidence."]}, "run_times": {"this_property": ["Our DFT code, r²SCAN single point with Bader charges (6 atoms, 1,536 k-points, spin-polarised): 48 s on 16 vCPUs (AMD EPYC)."]}}